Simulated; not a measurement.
{"formula": "InAs", "space_group": "F-43m", "property": "point defect", "of": {"defect": "Mo on In's site"}, "method": {"name": "DD-RSH-CAM supercell at one k-point, with the atoms relaxed from where r²SCAN+rVV10 left them after a search in PBEsol, and corrected for its size, with r²SCAN+rVV10's changes of energy in a larger supercell of 128 atoms", "program": "VASP 6.6.1, with our DFT code for the band gap and the permittivities, and pydefect 0.10.1 for the correction", "known_error": "Only four levels of V to Ni in semiconductors were checked, which were 0.5 eV from measured ones on average and up to 1.2; those tests had no larger supercell, no relaxation in the hybrid and no 4d or 5d guest. This method failed a later check on impurities in Ge, which was that check's only host with a gap under 1 eV. It missed 3 of 7 measured levels, and we allowed at most a fifth. With each missed one put at a band edge, it was off by 30% of the gap on average, and a guess of mid-gap by 38%. That leaves out 23 more, which it hadn't settled or hadn't been run for."}, "notes": ["Those differ slightly, which adds to the error of any difference between the runs, and can by itself fail a check.", "Charges from +3 to −3 were calculated, in a supercell of 54 atoms whose images lie 12.9 Å apart. There, at one mean-value k-point, away from Γ, VASP relaxed 27 defect structures with PBEsol, and then, with r²SCAN+rVV10, the best at each charge that the defect held. A relaxation stops, often at its first step in the second functional, once it is predicted to gain under 4 meV more in the first or 8 meV in the second, and that gain is counted. One that runs out of steps may have up to 50 meV left. The size correction (after Kumagai and Oba) uses a static permittivity of 14.9, from our DFT code's perturbation theory with r²SCAN. That functional gives this crystal a direct gap of only 0.15 eV, so the permittivity is a rough one, from a coarse k-mesh that avoids the points of high symmetry.", "Where Mo has a partly filled d or f shell, its levels are less sure, since its starting structures and spins come from semilocal functionals, and a hybrid too can misplace such a shell.", "Each charge's spin was chosen at a k-point that splits degenerate levels, and in PBEsol unless another came close there, so a higher one may be the true one. Only the nearest neighbours are listed, so longer bonds may be left out."], "caution": "Some of these results are doubtful; see the notes after them.", "values": {"host_band_gap_eV": 0.47, "stable_charges": [1, 0], "further_charges_may_be_stable": true, "transition_levels": [{"charges": "+1/0", "above_valence_band_eV": null, "below_conduction_band_eV": null}]}, "structure": {"cell": {"a": 6.082}, "sites": [["In", "4a", 0, 0, 0], ["As", "4c", 0.25, 0.25, 0.25]], "relaxed_in": "r²SCAN+rVV10", "starting_structure": "a measured one from the Crystallography Open Database"}, "ground_state": {"method": "r²SCAN+rVV10", "program": "our DFT code", "energy_above_hull_meV_per_atom": 0, "magnetic_order": "none"}, "notes_on_the_results": {"notes": ["VASP then relaxed the perfect cell and eight of the defect's structures in DD-RSH-CAM, on the same lattice but without dispersion forces. The perfect cell's atoms hardly moved. The valence-band top is the perfect cell's highest level, moved by r²SCAN's step from its k-point to the true top, and the gap of 0.5 eV is DD-RSH-CAM's by our DFT code. DD-RSH-CAM's share of exact exchange falls from 100% at short range to 7% at long range, which is the inverse of the crystal's electronic permittivity, and is half way between at 0.4 Å.", "With r²SCAN+rVV10, VASP also relaxed the states that are stable or nearly so in a larger supercell, of 128 atoms whose images lie 17.2 Å apart, and corrected them likewise. That changed their energies by −0.02 eV at +1 and +0.07 eV at 0. DD-RSH-CAM wasn't run in that cell, and its energies at those charges are given the same changes.", "As the Fermi level rises through the gap, the defect's charge goes from +1 to 0. (+1/0) isn't settled: at a charge of 0, a further electron may well be held like the one before it, but this method can't show by how much. It isn't known whether the defect can turn negative.", "Counting from the valence-band top, the study from r²SCAN+rVV10's energies, in HSE06's gap of 0.4 eV, has (+1/0) not settled.", "At a charge of +1, with two unpaired electrons and 82% of the atoms' spin on one Mo, it has 4 As at 2.49 Å, where In had 4 As at 2.63 Å.", "In DD-RSH-CAM some of the charge is in a band at a charge of +2, so that state is left out.", "The defect's own relaxation in DD-RSH-CAM gained 0.02 eV at +3, 0.00 eV at +1, 0.01 eV at 0, 0.01 eV at −1, 0.01 eV at −2 and 0.01 eV at −3.", "These further numbers aren't settled. By DD-RSH-CAM's own states, at +3, +2, +1, 0, −1, −2 and −3, (+1/0) lies 0.28 eV inside the conduction band.", "The functionals r²SCAN+rVV10, HSE06 and DD-RSH-CAM agree that this defect can turn positive (a donor level), and that it is stable at a charge of +1 and 0. A level counts here however deep it is, and needn't dope the crystal. Further charges may be stable in each. No level has a value in two of them. These results aren't independent: each hybrid starts from r²SCAN+rVV10's structures and spins and tries no other charge, and r²SCAN+rVV10 takes HSE06's band edges.", "Across a series of dopants on In's site in this crystal, r²SCAN+rVV10 and HSE06 only partly agree on the trend of the levels that both give as values. Among 14 dopants, 27 pairs of those levels have the same charges and lie at least 5% of the gap apart in some functional, and both put 20 of these pairs in the same order. That leaves out any level that one of them doesn't settle, on which they may agree less. On whether a dopant can turn positive, negative, both or neither anywhere in the gap, they agree for 20 of the 21 whose stable charges both give. DD-RSH-CAM has too few of those levels to be compared.", "The remaining notes are on the crystal's structure and ground state.", "In r²SCAN+rVV10, a gap as narrow as this crystal's is often half the real one, or less."]}, "run_times": {"this_property": ["Our DFT code, r²SCAN DFPT permittivity and Born charges with their ground state (2 atoms, 9×9×9 k-mesh, 14×14×14 k-mesh for the density and further k-points of its own for the field's response): 18 s on 4 vCPUs (Intel Xeon).", "Our DFT code, RPA@r²SCAN dielectric matrix at one q-point with its ground state (2 atoms, 2×2×2 k-mesh, 505 empty bands, 150 eV screening cutoff): 3 s on 4 vCPUs (Intel Xeon).", "Our DFT code, DD-RSH-CAM single point (2 atoms, 7×7×7 k-mesh): 9 s on 16 vCPUs (Intel Xeon).", "Our DFT code, DD-RSH-CAM's screened stand-in single point with band energies, 2 runs (2 atoms, 7×7×7 k-mesh): 13 s (bands at 1 k-point) and 17 s (bands at 2 k-points) on 16 vCPUs (Intel Xeon).", "Our DFT code, r²SCAN single point, 2 runs (2 atoms): 2 s (6×6×6 k-mesh) and 6 s (9×9×9 k-mesh) on 4 vCPUs (AMD EPYC 9R45).", "Our DFT code, r²SCAN single point with band energies, 4 runs (2 atoms, 7×7×7 k-mesh): from 3 s (bands at 2 k-points) to 5 s (bands at 4 k-points) on 4 vCPUs, summing to 16 s.", "Our DFT code, HSE06 single point with band energies, 2 runs (2 atoms, 7×7×7 k-mesh): 5 s (bands at 1 k-point) and 17 s (bands at 2 k-points) on 16 vCPUs (AMD EPYC).", "Our DFT code, r²SCAN DFPT permittivity and Born charges with their ground state (2 atoms, 5×5×5 k-mesh): 16 s on 4 vCPUs (Intel Xeon Platinum 8488C).", "Our DFT code, r²SCAN DFPT Γ-point phonons with their ground state (2 atoms, 5×5×5 k-mesh): 31 s on 4 vCPUs (Intel Xeon Platinum 8259CL).", "pydefect, finite-size charge corrections, 40 runs: 2 to 4 s each on 4 vCPUs, summing to 1.9 min.", "Its runs, timed or not, include those on the perfect crystal, and the semilocal search for the defect's structures."]}}